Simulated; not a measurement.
{"formula": "SrZnO2", "space_group": "Pnma", "property": "surface energy and band edges", "of": {"face": "(1 0 1)", "termination": "Zn, with Sr at 0.52 Å and O at 0.61 Å beneath it as cut"}, "method": {"name": "r²SCAN on a slab, with HSE06 for the band edges that are marked so", "program": "dft", "known_error": "In our tests on ten faces, ionisation energies were on average 0.4 eV off in HSE06 and 0.8 in r²SCAN, and up to 1.1 and 1.7 too low (MgO), and seven faces' affinities 0.3 and 0.4 eV off on average, and up to 0.9 and 1.2; the surface energy is untested."}, "notes": ["The band edges are the crystal's own, and leave out the face's states in the gap.", "The cut breaks 9.4 Sr–O (2.57 Å) and 4.7 Zn–O (1.94 Å) bonds per nm², for the two new faces together.", "The slab is bare and stoichiometric. A learned potential (PET-OMat) chose its cut and starting positions, from which r²SCAN relaxed it, with its middle held. A reconstruction may have been missed.", "The remaining notes are on the crystal's structure and ground state.", "The gap in r²SCAN is typically 20 to 30% too narrow, by our tests."], "caution": "Some of these results are doubtful; see the notes after them.", "values": {"surface_energy_J_per_m2": 0.94, "ionisation_energy_eV": 4.43, "electron_affinity_eV": 1.65, "ionisation_energy_hse06_eV": 5.09, "electron_affinity_hse06_eV": 1.24, "gap_at_face_eV": 2.51, "filled_surface_states_above_valence_top_eV": 0.12, "empty_surface_states_below_conduction_bottom_eV": 0.15, "tensile_surface_stress_averaged_over_directions_N_per_m": 0.0, "outer_atoms_move_out_from_slab_middle_A": {"Zn": -0.23}}, "structure": {"cell": {"a": 5.818, "b": 3.337, "c": 11.331}, "sites": [["Sr", "4c", 0.1924, 0.25, 0.1311], ["Zn", "4c", 0.2935, 0.25, 0.8689], ["O", "4c", 0.049, 0.25, 0.7418], ["O", "4c", 0.2619, 0.25, 0.4585]], "relaxed_in": "r²SCAN", "starting_structure": "a measured one from the Crystallography Open Database", "slab": {"atoms": 48, "thickness_A": 15.5, "surface_cell": {"a": 3.34, "b": 12.74, "gamma": 90.0}}}, "ground_state": {"method": "r²SCAN", "program": "dft", "energy_above_hull_meV_per_atom": 0, "magnetic_order": "none"}, "notes_on_the_results": {"notes": ["The surface stress isn't converged with thickness: a thinner slab gives -0.7 N/m.", "The remaining notes are on the crystal's structure and ground state.", "Learned potentials relaxed some other structures of this formula and put them higher, and DFT didn't calculate them, so one may still be lower."]}, "run_times": {"this_property": ["The learned potential PET-OMat, screening and relaxations of candidate slabs, 3 runs (at most 128 atoms): from 36 s (1 face) to 6.1 min (13 faces) on 16 vCPUs, summing to 8.2 min.", "r²SCAN relaxation in a fixed cell, 8 runs (cell with vacuum): from 10 s (16 atoms, 15 k-points, 5 steps) to 2.8 min (48 atoms, 10 k-points, 7 steps) on 16 vCPUs, summing to 12 min.", "r²SCAN single point, 9 runs: from 5 s (16 atoms, 72 k-points) to 33 s (48 atoms, 4 k-points, cell with vacuum) on 4 vCPUs (AMD EPYC), summing to 2.3 min.", "r²SCAN single point, 6 runs (cell with vacuum): from 9 s (32 atoms, 24 k-points) to 2.0 min (80 atoms, 12 k-points) on 16 vCPUs, summing to 4.7 min.", "r²SCAN single point with band energies, 4 runs (cell with vacuum): from 55 s (32 atoms, 24 k-points, bands at 37 k-points) to 2.8 min (80 atoms, 12 k-points, bands at 23 k-points) on 16 vCPUs, summing to 7.5 min.", "r²SCAN single point with band energies, 2 runs (16 atoms, bands at 1 k-point): 5 s (30 k-points) and 8 s (40 k-points) on 4 vCPUs (AMD EPYC).", "HSE06 single point, 5 runs: from 30 s (16 atoms, 12 k-points, cell with vacuum) to 5.5 min (48 atoms, 4 k-points, cell with vacuum) on 16 vCPUs (AMD EPYC), summing to 12 min.", "Together these used 12 vCPU-hours.", "These runs were for 4 cuts of its faces together."]}}